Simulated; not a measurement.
{"film": "amorphous In–Zn oxide (In:Zn = 2:1)", "defect": "one added H", "method": "Plane-wave PAW DFT in VASP 6.6.1, with the potentials In_d, Ga_d_GW, Zn, O and H, at 450 eV, in a periodic amorphous cell of about 72 metal atoms, made self-consistent at the one k-point (¼, ¼, ¼). Each run begins with a rough one in PBEsol, which in a charged cell gives a BRMIX warning, as it starts from neutral atoms. Every run is a single point at a structure that r²SCAN relaxed in our DFT code, in a cell that a learned potential had quenched. A defect's structure is a minimum from a search about one site. It needn't be the lowest there, nor its charge the stable one. The cell has one defect for about 100 O, and a uniform background cancels any charge. Its O are matched to the perfect film's by the least movement, which also names any vacant site, and a distance from the defect is from the nearest of that site and its H. r²SCAN and LAK are meta-GGAs, and HSE06 is a screened hybrid. A quadrupole coupling, as NMR sees it, is C_Q = eQV_zz/h, where V_zz is the largest principal value in size of the electric field gradient at the nucleus, with the atoms at rest and no spin. η is that tensor's asymmetry, from 0 to 1, and near 1 the sign of C_Q means little. Q is 2.85783 for ²H, −25.58 for ¹⁷O, 772 for ¹¹⁵In, 107 for ⁷¹Ga and 122 for ⁶⁷Zn, in mb (Pyykkö, Mol. Phys. 116, 1328, 2018), the last good to 8%. The cores are frozen, so their polarisation is left out. The atoms described are any H, any hydroxyl's O, the nearest metal to any H on metal and, where electrons are trapped, the nearby metal or pair of metals whose spheres gain most s electrons in r²SCAN. Beside an H, those must also match the metals that hold the electrons in our DFT code. If that leaves no O or no metal, the most changed one is added, which is that within 4 Å whose 1s level the defect moves most, up or down. In, Ga and Zn count as bonded to O within 2.65, 2.35 and 2.5 Å, and to H within 2.45, 2.2 and 2.25, and H to O within 1.3.", "film's_making": "The film is modelled by 8 cubic, periodic and stoichiometric cells of 168 atoms, with no surface and no hydrogen of their own. A learned potential cooled each from a melt, at 30 K/ps from 1,900 to 700 K, at no pressure. Most compositions were cooled more slowly, but those like this one then tend to crystallise. r²SCAN relaxed the cells to zero pressure, though a cube keeps a shear stress of about 1 GPa, and aged them: it put a vacancy (neutral, and +2) or a proton at each O, or a hydride beside each metal atom, relaxed, undid that and relaxed again, and kept any form that was over 0.04 eV lower with no O–O or metal–metal bond. A wider search can still find lower ones. A sputtered or ALD film isn't made so, and its structure may differ.", "known_errors": "Against PySCF's r²SCAN with all electrons in 11 small molecules, the gradients at In, Ga and Zn were on average 10 to 12% too small with the usual potentials, and 2 to 4% with semicore ones, which free the next s and p shells. With either they were about 4% too small at O, and 3% too large at H. In four cells of amorphous InGaZnO₄, semicore potentials raised In's by 10%, Ga's by 9% and Zn's by 4%. No value here is corrected for that. In five defects' cells with the usual potentials, a cutoff of 600 eV or four k-points moved an element's in r²SCAN by under 1% on average. No larger cell was tried, and no second code has repeated a film.", "lab_check": "Against seven measured couplings of Zn, Ga and O in crystalline oxides and hydroxides, r²SCAN's median miss was 20%, which misses our bar of 15%, LAK's 20% and HSE06's 18%. r²SCAN's were 20 to 26% too small at three Ga, 43% at the one Zn, and up to 17% too large at three O. With semicore potentials, which we tried afterwards, its median miss was 18%. We found none at In or H, or in a film.", "series": "Quadrupole couplings: added H atoms in amorphous In–Zn oxide (In:Zn = 2:1)", "cell": {"name": "cell 2, site 93", "atoms_with_no_defect": "In48 Zn24 O96", "side_Å": 13.0, "film's_density_g/cm³": 6.48}, "charge": "+1", "hydrogen_is": "a hydroxyl", "atoms_within_4_Å_of_the_defect_or_described_below,_by_their_numbers_in_this_cell,_xyz_in_Å": "H 168: 0.00 0.00 0.00; O 90: 0.44 -0.87 -0.19; O 93: -1.26 1.18 0.40; In 45: -1.52 -1.79 -0.34; O 165: 1.01 0.41 2.22; In 17: 2.17 -1.03 1.15; In 47: 0.16 2.38 1.48; O 131: -2.06 -1.27 1.56; In 39: 1.99 1.44 -1.57; O 146: 0.05 1.81 -2.32; O 139: 1.70 2.58 0.14; O 159: -2.07 -0.84 -2.21; In 0: -1.59 2.56 -1.26; In 26: -0.60 -0.80 3.13; In 2: -2.94 0.63 1.55; O 118: 2.18 -0.51 -2.54; O 129: 3.44 0.34 -0.18; O 145: -0.57 -2.97 -1.76; In 24: 1.45 -2.56 -1.99; Zn 60: -1.05 0.68 -3.40; O 160: 1.02 -2.41 2.63; O 100: 2.79 -2.45 -0.39", "nuclei": [{"nucleus": "²H of atom 168", "is": "a hydroxyl's H", "neighbours_(and_how_many_O_each_metal_has)": "nearest O at 0.991 and 1.77 Å; its O has In at 2.17 Å (5 O), In at 2.19 Å (6 O)", "C_Q_MHz": {"r²SCAN": 0.22, "LAK": 0.218, "HSE06": 0.221}, "η": {"r²SCAN": 0.1, "LAK": 0.1, "HSE06": 0.1}}, {"nucleus": "¹⁷O of atom 90", "is": "a hydroxyl's O", "neighbours_(and_how_many_O_each_metal_has)": "In at 2.17 Å (5 O), In at 2.19 Å (6 O); H at 0.991 Å", "from_the_defect_Å": 0.99, "in_the_perfect_film": "In at 2.04 Å (5 O), In at 2.12 Å (6 O), In at 2.30 Å (6 O), In at 2.42 Å (6 O)", "moved_from_there_Å": 0.59, "in_the_perfect_film_in_r²SCAN": {"C_Q_MHz": -2.02, "η": 0.76}, "C_Q_MHz": {"r²SCAN": -5.22, "LAK": -5.51, "HSE06": 5.32}, "η": {"r²SCAN": 0.98, "LAK": 0.85, "HSE06": 0.96}}, {"nucleus": "¹¹⁵In of atom 45", "is": "the most changed metal within 4 Å", "neighbours": "O at 2.05, 2.08, 2.16, 2.17 and 2.28 Å; nearest metal Zn at 3.07 Å", "from_the_defect_Å": 2.37, "in_the_perfect_film": "O at 2.04, 2.08, 2.13, 2.17 and 2.24 Å; nearest metal In at 3.14 Å", "moved_from_there_Å": 0.93, "in_the_perfect_film_in_r²SCAN": {"C_Q_MHz": 179, "η": 0.68}, "C_Q_MHz": {"r²SCAN": -335, "LAK": -333, "HSE06": -354}, "η": {"r²SCAN": 0.37, "LAK": 0.36, "HSE06": 0.36}}], "other_atoms_within_4_Å": {"columns": "the atom (and its neighbours), its distance from the defect in Å, C_Q in MHz in the perfect film in r²SCAN, the same here in r²SCAN, LAK and HSE06, and η here in r²SCAN", "rows": ["O 93 (In3, was In4) 1.77 2.14 2.94 2.81 3.07 0.80", "O 165 (In4) 2.47 -1.94 1.81 1.75 1.88 0.93", "In 17 (6 O) 2.66 243 189 187 199 0.92", "In 47 (5 O) 2.81 113 155 154 165 0.69", "O 131 (In3) 2.88 3.93 3.94 3.72 4.12 0.83", "In 39 (5 O, was 6 O) 2.92 189 180 178 189 0.57", "O 146 (In2Zn) 2.94 4.81 4.69 4.29 4.95 0.89", "O 139 (In2Zn) 3.09 5.17 5.25 4.88 5.52 0.06", "O 159 (In3Zn) 3.14 3.02 -3.43 -3.35 -3.51 0.88", "In 0 (5 O) 3.27 -108 -96 -95 -101 0.81", "In 26 (6 O) 3.28 218 172 172 -180 0.98", "In 2 (6 O) 3.38 301 324 322 339 0.53", "O 118 (In4) 3.38 3.08 -2.94 -2.76 -3.10 0.93", "O 129 (In3Zn) 3.46 -2.20 -1.61 -1.47 -1.69 0.46", "O 145 (In3Zn) 3.50 -0.90 -0.88 -0.83 -0.90 0.69", "In 24 (5 O, was 6 O) 3.55 -171 -222 -221 -233 0.70", "Zn 60 (4 O) 3.62 19.6 20.9 21.2 21.5 0.83", "O 160 (In4) 3.71 -2.56 -2.87 -2.68 -3.03 0.27", "O 100 (In4) 3.73 -2.38 -2.48 -2.27 -2.63 0.56"]}, "run_times": ["r²SCAN ground state, with core levels and field gradients, in VASP, 2 runs (168 to 169 atoms): 731 to 885 s each on 16 vCPUs (AMD EPYC).", "LAK ground state, with core levels and field gradients, in VASP (169 atoms): 913 s on 16 vCPUs (Intel Xeon).", "HSE06 ground state, with core levels and field gradients, in VASP (169 atoms): 3,523 s on 16 vCPUs (AMD EPYC)."]}